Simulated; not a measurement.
{"formula": "YMgSn3", "space_group": "Pbcm", "property": "Mössbauer parameters", "of": {"nucleus": "119Sn"}, "method": {"name": "r²SCAN", "program": "dft", "known_error": "In our tests its isomer shifts missed 27 measured ones by 0.12 mm/s on average, and its splittings were typically a quarter off, and too large for tin(II)."}, "notes": ["The parameters are for atoms at rest. Velocities are for the γ ray of 23.87 keV. The splitting has the sign of eQVzz, for the excited level's tabulated quadrupole moment Q of −132 mb (Stone, IAEA, INDC(NDS)-0833, 2021). A site's number counts its element's sites in the structure's order.", "The isomer shift is against CaSnO₃ or SnO₂, from the density at the nucleus by a straight line that is fitted to the measured shifts of 27 sites. How well it ranks similar crystals hasn't been tested.", "Spin–orbit coupling is left out, which can move the gradients at and beside Sn. In our tests it moved some heavy elements' by next to nothing, and Bi's in Bi₂Se₃ by over half."], "values": {"sites": {"Sn1": {"isomer_shift_mm_per_s": 2.23, "quadrupole_splitting_mm_per_s": 0.98, "Vzz_1e21_V_per_m2": -11.8, "asymmetry": 0.11, "Vzz_axis": "along a"}, "Sn2": {"isomer_shift_mm_per_s": 2.16, "quadrupole_splitting_mm_per_s": -2.09, "Vzz_1e21_V_per_m2": 25.2, "asymmetry": 0.04, "Vzz_axis": "at 27° to its shortest bond (to Sn)"}, "Sn3": {"isomer_shift_mm_per_s": 2.36, "quadrupole_splitting_mm_per_s": 1.16, "Vzz_1e21_V_per_m2": -13.9, "asymmetry": 0.23, "Vzz_axis": "towards a neighbouring Y"}}, "mean_isomer_shift_mm_per_s": 2.25}, "structure": {"cell": {"a": 13.186, "b": 6.146, "c": 6.273}, "sites": [["Y", "4d", 0.1878, 0.0036, 0.25], ["Mg", "4c", 0.3892, 0.25, 0], ["Sn", "4c", 1.0004, 0.25, 0], ["Sn", "4d", 0.2339, 0.5047, 0.25], ["Sn", "4d", 0.4155, 0.7987, 0.25]], "relaxed_in": "r²SCAN", "starting_structure": "a calculated one from the Alexandria database"}, "ground_state": {"method": "r²SCAN", "program": "dft", "energy_above_hull_meV_per_atom": 74, "magnetic_order": "none"}, "notes_on_the_results": {"notes": ["By Löwdin's projections, Sn1's valence shell holds 1.46 s and 2.64 p electrons, of which the p orbital along the axis of Vzz holds 1.01 electrons, and the two across it 0.82 each on average; Sn2's valence shell holds 1.50 s and 3.07 p electrons, of which the p orbital along the axis of Vzz holds 0.81 electrons, and the two across it 1.13 each on average; Sn3's valence shell holds 1.63 s and 3.02 p electrons, of which the p orbital along the axis of Vzz holds 1.17 electrons, and the two across it 0.93 each on average. These counts move charge from anions to cations, so they compare only between sites with like neighbours, and to about 0.03 electron. In our tests such counts followed large changes of a gradient, but not always those of about 10%. In a few test crystals an s electron was worth about +3.6 mm/s of shift, and a p electron −0.4."]}, "run_times": {"this_property": ["r²SCAN single point with electric field gradients, 2 runs (20 atoms): 24 s (384 k-points) and 29 s (180 k-points) on 16 vCPUs.", "r²SCAN single point (20 atoms, 180 k-points): 34 s on 16 vCPUs (Intel Xeon).", "Together these used 23 vCPU-minutes."]}}